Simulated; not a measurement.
{"formula": "MgP4", "space_group": "P2_1/c", "property": "dielectric response", "method": {"name": "r²SCAN perturbation theory, at 0 K", "program": "dft", "known_error": "In our tests against measurements, in r²SCAN, electronic permittivities of main-group and closed-shell compounds were typically 4% too high (65 crystals), and static ones under 20 were 4% off (85, mostly measured at room temperature)."}, "notes": ["In our tests on crystals that have gaps under 1.5 eV and no Pb or Bi, the electronic permittivity was up to 40% off.", "The indices and the reflectance, at normal incidence, hold well below the gap and above the vibrations, and the polarisability is by Clausius and Mossotti's relation. A single permittivity is a mean over directions, and the single index and the reflectance follow from the mean electronic permittivity. The principal indices are listed lowest first, and the birefringence is their spread.", "Tensors have x along a and y in the plane of a and b, and a Born tensor is that of the atom at its site's listed position, with a row for each direction of the field. An element's sites are numbered in the structure's order.", "The listed frequencies are harmonic, at Γ and transverse, with each degenerate set given once. Stability away from Γ wasn't calculated."], "structure": {"cell": {"a": 5.175, "b": 5.104, "c": 7.56, "beta": 98.77}, "sites": [["Mg", "2a", 0, 0, 0], ["P", "4e", 0.2535, 0.2061, 0.7536], ["P", "4e", 0.3975, 0.6086, 0.0994]], "relaxed_in": "r²SCAN", "starting_structure": "a measured one from the Crystallography Open Database"}, "values": {"static_permittivity": 12.2, "electronic_permittivity": 9.14, "ionic_permittivity": 3.05, "refractive_index": 3.02, "principal_refractive_indices": [2.826, 3.06, 3.174], "birefringence": 0.348, "reflectance_below_the_gap": 0.253, "electronic_polarisability_Å3_per_formula_unit": 17.2, "static_permittivity_tensor": [[12.8, 0, -0.3], [0, 13.1, 0], [-0.3, 0, 10.7]], "electronic_permittivity_tensor": [[8.22, 0, -0.51], [0, 10.1, 0], [-0.51, 0, 9.14]], "born_charges_e": [{"site": "Mg", "mean": 2.24, "tensor": [[2.75, 0.3, 0.11], [-0.13, 1.89, -0.17], [-0.12, -0.22, 2.06]]}, {"site": "P1", "mean": -1.25, "tensor": [[-1.02, 0.21, 0.11], [-0.08, -1.27, -0.04], [0.38, 0.15, -1.47]]}, {"site": "P2", "mean": 0.13, "tensor": [[-0.36, 0.42, -0.17], [0.61, 0.32, -0.05], [-0.31, -0.1, 0.44]]}], "infrared_active_frequencies_cm-1": [127, 131, 160, 170, 174, 201, 238, 304, 314, 324, 349, 406, 452, 466, 469], "permittivity_that_each_adds": [0.59, 0.77, 0.09, 0.04, 0.08, 0.06, 0.51, 0.31, 0.0, 0.19, 0.25, 0.0, 0.09, 0.01, 0.05], "other_optical_frequencies_cm-1": [163, 164, 220, 250, 281, 286, 396, 420, 426, 448, 475, 490], "highest_polar_longitudinal_frequency_cm-1": 473}, "ground_state": {"method": "r²SCAN", "program": "dft", "energy_above_hull_meV_per_atom": 0, "magnetic_order": "none"}, "notes_on_the_results": {"notes": ["Of the 3.05 that the ions add to the mean permittivity, 0.77 comes from the vibration at 131 cm⁻¹ (kinetic energy 82% Mg and 18% P), 0.59 from that at 127 cm⁻¹ (83% Mg and 17% P) and 0.51 from that at 238 cm⁻¹ (65% P and 35% Mg). The polar vibrations' mean frequency, weighted by what each adds and taken over inverse squares, is 168 cm⁻¹.", "The lowest optical vibration's kinetic energy is 83% Mg and 17% P, and the highest one's 100% P.", "The structure's symmetry forbids piezoelectricity.", "The remaining notes are on the crystal's structure and ground state.", "At its size, the gap in r²SCAN is typically 20 to 40% too narrow, by our tests, and can be under half the real one."]}, "run_times": {"this_property": ["r²SCAN DFPT Γ-point phonons, permittivity and Born charges with their ground state (10 atoms, 120 k-points, 480-point k-mesh for the field's response in a reduced basis): 2.2 min on 16 vCPUs (AMD EPYC)."]}}